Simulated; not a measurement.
{"formula": "Sr2Ru2As2N", "space_group": "C2/m", "property": "optical response and colour of a metal", "method": {"name": "r²SCAN", "program": "dft", "known_error": "In our tests on 21 metals, its reflectance near 633 nm missed the measured one by 4 percentage points in the median, but by 19 to 28 in copper, TiN and AuAl₂, and in an earlier test by 38 in VN."}, "notes": ["The spectrum is that of independent particles, without local fields or spin–orbit coupling. The free electrons' damping isn't calculated, but taken as 0.1 eV. The transitions between bands are smeared by 0.1 eV, and their lifetimes, which would smooth peaks and dips, are left out.", "A reflectance is a flat surface's at normal incidence, and the colour is that of its mirror reflection in daylight. They and ε are means over polarisations. The film is free-standing and has that mean ε, and the sunlight is AM1.5G. The sphere is far smaller than the wavelength, and a value for a range is a mean over photon energy.", "The lowest plasmon is taken as the first energy at which ε₁ rises through zero with an ε₂ under 2, or under 5 if that zero is sharp. The strongest peak of energy loss can lie far higher. Over 8 eV ε₁ often grazes zero, so the plasmon can be many eV wide, and another zero could have counted. Its energy hasn't been tested against measurement."], "structure": {"cell": {"a": 11.493, "b": 4.018, "c": 7.217, "beta": 123.75}, "sites": [["Sr", "4i", 0.4411, 0, 0.6969], ["Ru", "4i", 0.1826, 0, 0.0639], ["As", "4i", 0.1851, 0, 0.728], ["N", "2a", 0, 0, 0]], "relaxed_in": "r²SCAN", "starting_structure": "a calculated one from the Alexandria database"}, "values": {"unscreened_plasma_energy_of_free_electrons_eV": 2.71, "least_unscreened_plasma_energy_over_polarisations_eV": 1.42, "polarisation_of_plasmon_and_onset": "in the direction in which the crystal conducts best", "lowest_plasmon_eV": 15.44, "interband_onset_eV": null, "reflectance_percent": {"450 nm": 41, "550 nm": 46, "633 nm": 44, "650 nm": 45}, "permittivity_at_633_nm": {"ε1": 1.2, "ε2": 12}, "interband_ε2": {"0.5 eV": 40, "0.75 eV": 19, "1 eV": 18, "1.25 eV": 19, "1.5 eV": 20, "2 eV": 12, "3 eV": 9.9, "5 eV": 6.1}, "colour_CIELAB": {"L*": 73, "a*": -3, "b*": 4, "C*": 5}, "sunlight_absorbed_by_an_opaque_piece_percent": 52, "daylight_through_a_10_nm_film_percent": 35, "width_of_hyperbolic_range_eV": 0.0, "absorption_of_a_small_sphere_in_water_um2_per_um3": {"400 to 700 nm": 17, "700 to 1350 nm": 6.3}, "mean_interband_ε2_from_800_to_2500_nm": 21}, "ground_state": {"method": "r²SCAN", "program": "dft", "energy_above_hull_meV_per_atom": 0, "magnetic_order": "none"}, "notes_on_the_results": {"notes": ["The free electrons' plasma energy is 2.71 eV (3.2 nearly perpendicular to the bc plane, 3.1 along b and 1.4 at 8° from c). The plasmon is given for light polarised in the direction in which the crystal conducts best. That polarisation's ε₁ first rises through zero at 0.82 eV, but with an ε₂ of 28 that is too damped to count as a plasmon. The lowest zero that is sharp, or has little loss, is the plasmon at 15.44 eV.", "For light polarised in the direction in which the crystal conducts best, the ε₂ of the transitions between bands is already over 1 at 0.3 eV, the lowest energy that is looked at, so no onset is given. A clear window, in which it stays under 1 just above the plasmon, is looked for only where the plasmon lies under 5 eV.", "At 633 nm, by axis, ε is −6.7 + 18i at 11° from a, 2.1 + 12i along b and 8.3 + 5.9i at 23° from c. Depending on the polarisation, the reflectance runs from 29 to 60%, a contrast of 31 points.", "The absorption of a small sphere of it in water has no strong, clear peak between 0.5 and 5 eV, but rises to 61 μm² per μm³ by 5 eV. The sphere's plasmon needs ε₁ near −3.5 and a small ε₂.", "From 1.32 eV to 5.13 eV, ε₁ is negative for one polarisation and positive for another, and that is the widest of several such stretches. But to count as hyperbolic it has to be larger in size than ε₂ in both, and no such range is 0.05 eV wide. Within that stretch it comes nearest at 3.64 eV, where ε is −5.3 + 5.5i at 9° from a and 7.1 + 7.0i nearly perpendicular to the ab plane."]}, "run_times": {"this_property": ["r²SCAN single point with independent-particle optics (7 atoms, 432 k-points, 216-point k-mesh for the optics, 105 bands, k·p interpolation between the k-points): 85 s on 4 vCPUs (AMD EPYC)."]}}